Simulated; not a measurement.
{"formula": "La2InAl5", "space_group": "Amm2", "property": "orbital make-up of the electronic states", "method": {"name": "r²SCAN, with Löwdin's projections of the states", "program": "our DFT code", "known_error": "In our tests on 61 crystals, our DFT code and VASP agreed within 0.05 eV on a centre and 1 point on a share nine times in ten, but another choice of orbitals often changes a share by 10 to 60% of itself, and typically moves a centre by 0.1 eV, or by 0.3 for an early metal's d and 0.7 for a metal's p."}, "notes": ["Our DFT code projects the states on free atoms' orbitals, made orthogonal by Löwdin's method, and our own script averages over energy, so counts and shares are approximate.", "A shell's centre is the mean energy of the middle 80% of its filled states, over all its element's atoms, and its marks are the means around their 10% and 90% points. Its count includes its share of the bonds, so a formally empty shell has one too.", "Energies are from the Fermi level, and states are counted down to −12 eV, or −17 for La 5d, In 5s, In 5p and Al 3p. A shell may have gaps between its marks, so its centre is a mean and needn't be a level. Weight in a distant band can pull a mark far out, and the centre too.", "Densities of states are of both spins, and are converged to about 5%, except beside narrow peaks and in dips. Those at the Fermi level are averaged over about 0.1 eV, so beside a steep edge they take in its tail.", "The rest of the states lies in shells that aren't named, such as most elements' outer s, or in no orbital, as between the atoms. Most metals' empty p shells aren't projected on, so their neighbours' counts and shares take in part of that weight.", "The d shell of La is wide enough to take in part of the neighbours' states, so its weight in the filled states and at the Fermi level can be too high.", "The f shell of La is empty in the free atom, so its count is mixed in from other states, and its weight in the filled states and at the Fermi level depends much on the projection.", "These states are calculated without spin–orbit coupling, which would split In 5p."], "values": {"filled_shells": {"La 5d": {"electrons_per_atom": 2.4, "centre_eV": -1.83, "lower_mark_eV": -4.9, "upper_mark_eV": -0.4}, "La 4f": {"electrons_per_atom": 0.1, "centre_eV": -1.21, "lower_mark_eV": -3.7, "upper_mark_eV": -0.2}, "In 5s": {"electrons_per_atom": 1.0, "centre_eV": -5.48, "lower_mark_eV": -8.9, "upper_mark_eV": -2.0}, "In 5p": {"electrons_per_atom": 2.0, "centre_eV": -2.89, "lower_mark_eV": -7.5, "upper_mark_eV": -0.6}, "Al 3p": {"electrons_per_atom": 2.0, "centre_eV": -2.84, "lower_mark_eV": -7.6, "upper_mark_eV": -0.6}}, "states_at_the_fermi_level_per_eV_per_atom": 0.33, "mean_states_per_eV_per_atom_in_ranges_from_the_fermi_level": {"−1.5 to 0 eV": 0.62, "−0.3 to 0 eV": 0.35, "0 to 0.3 eV": 0.28, "0 to 1.5 eV": 0.4}, "shares_at_the_fermi_level_percent": {"Al 3p": 42, "La 5d": 37, "In 5p": 8, "La 4f": 5, "In 5s": 1, "the rest": 7}, "states_at_the_fermi_level_per_eV_per_atom_of_its_element": {"La 5d": 0.49, "La 4f": 0.071, "In 5s": 0.02, "In 5p": 0.22, "Al 3p": 0.22}}, "structure": {"cell": {"a": 4.649, "b": 6.831, "c": 11.711}, "sites": [["La", "2a", 0, 0, 0], ["La", "2b", 0.5, 0, 0.3235], ["In", "2a", 0, 0, 0.5158], ["Al", "2b", 0.5, 0, 0.8018], ["Al", "4d", 0, 0.2023, 0.7351], ["Al", "4e", 0.5, 0.2056, 0.6004]], "relaxed_in": "r²SCAN", "starting_structure": "a calculated one from the Open Quantum Materials Database"}, "ground_state": {"method": "r²SCAN", "program": "our DFT code", "energy_above_hull_meV_per_atom": 24, "magnetic_order": "none"}, "notes_on_the_results": {"notes": ["Within 1.5 eV of the Fermi level the density of states, per eV and atom and averaged over about 0.1 eV, is highest (0.84) at −1.00 eV. It stays above half of that from −2.12 to −0.38 eV, which reaches beyond those 1.5 eV. Within 1.5 eV of the Fermi level it is lowest (0.20) at +0.55 eV."]}, "run_times": {"this_property": ["Our DFT code, r²SCAN single point with density of states (8 atoms, 288 k-points, 1,694-point k-mesh for the density of states): 27 s on 16 vCPUs (AMD EPYC)."]}}